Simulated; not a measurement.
{"formula": "Ti2P", "space_group": "P-62m", "property": "electric field gradients and quadrupole couplings", "method": {"name": "r²SCAN", "program": "dft", "known_error": "In our tests on 74 crystals, 83 quadrupole couplings of various elements lay typically 10% from the measured ones, and within 25% four times in five, though small ones can be far off."}, "notes": ["The gradients are for atoms at rest. Vzz is the tensor's principal value of largest size. A coupling is the size of eQVzz/h, for the isotope's tabulated quadrupole moment Q (Stone, IAEA, INDC(NDS)-0833, 2021). A site's number counts its element's sites in the structure's order.", "The remaining notes are on the crystal's structure and ground state.", "A real form can lie above another if it is made at high pressure or temperature. DFT can also misrank two forms, as r²SCAN puts rutile above anatase, and hcp Co above bcc."], "caution": "Some of these results are doubtful; see the notes after them.", "values": {"sites": {"Ti1": {"Vzz_1e21_V_per_m2": -2.79, "asymmetry": 0.7, "Vzz_axis": "at right angles to c (towards a neighbouring P)", "isotope": "49Ti", "quadrupole_coupling_size_MHz": 16.7, "highest_NQR_line_MHz": 3.39}, "Ti2": {"Vzz_1e21_V_per_m2": 1.28, "asymmetry": 0.41, "Vzz_axis": "along c", "isotope": "49Ti", "quadrupole_coupling_size_MHz": 7.62, "highest_NQR_line_MHz": 1.61}, "P1": {"Vzz_1e21_V_per_m2": -3.15, "asymmetry": 0.0}, "P2": {"Vzz_1e21_V_per_m2": 1.26, "asymmetry": 0.0}}}, "structure": {"cell": {"a": 6.6, "c": 3.505}, "sites": [["Ti", "3f", 0.4079, 0, 0], ["Ti", "3g", 0.7462, 0, 0.5], ["P", "1a", 0, 0, 0], ["P", "2d", "1/3", "2/3", 0.5]], "relaxed_in": "r²SCAN", "starting_structure": "a calculated one from the Materials Project"}, "ground_state": {"method": "r²SCAN", "program": "dft", "energy_above_hull_meV_per_atom": 13, "magnetic_order": "none"}, "notes_on_the_results": {"notes": ["At P1 and P2, a coarser mesh of k-points may change the gradient by up to a quarter, or by 0.04 × 10²¹ V/m² where it is small.", "The remaining notes are on the crystal's structure and ground state.", "The crystal lies 13 meV per atom above another structure of this formula, one from OQMD in space group Pnma."]}, "run_times": {"this_property": ["r²SCAN single point with electric field gradients (9 atoms, 3,381 k-points): 9 s on 16 vCPUs (AMD EPYC).", "r²SCAN single point with electric field gradients (9 atoms, 1,800 k-points): 31 s on 4 vCPUs (AMD EPYC).", "Together these used 4.5 vCPU-minutes."]}}